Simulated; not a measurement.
{"formula": "Cs3ThNp2Se6", "space_group": "C2/m", "property": "electric field gradients and quadrupole couplings", "method": {"name": "r²SCAN+rVV10", "program": "dft", "known_error": "In our tests on 74 crystals, none a known magnet or with a U, 83 quadrupole couplings lay typically 10% from the measured ones, but small ones can be far off, and in four salts with nearly degenerate d orbitals Fe's Mössbauer splittings were mostly 1.6 to 3 times too large."}, "notes": ["The gradients are for atoms at rest. Vzz is the tensor's principal value of largest size. A coupling is the size of eQVzz/h, for the isotope's tabulated quadrupole moment Q (Stone, IAEA, INDC(NDS)-0833, 2021). A site's number counts its element's sites in the structure's order.", "Spin–orbit coupling is left out, which can move the gradients at and beside Th and Np. In our tests it moved some heavy elements' by next to nothing, and Bi's in Bi₂Se₃ by over half.", "We haven't compared a gradient at Th with measurement, so the known error doesn't cover it.", "The gradients are those of the magnetic state, whose order, uneven filling of the orbitals or slight distortion can give a site a gradient or an asymmetry that the structure's symmetry forbids. Where it makes a site's atoms differ, the largest is given. An NQR line leaves out the hyperfine field of that order, which would split it.", "The remaining notes are on the crystal's structure and ground state.", "A partly filled 5f shell has several states in r²SCAN, and a calculation can end in one that is up to 0.1 eV per atom above the lowest, with another gap and another ranking of the magnetic orders. In our tests, r²SCAN's volumes for metals with moments on uranium, plutonium or americium ran from 6% too small to 15% too large.", "The ground state's moments on neptunium are the spins alone, without the orbital moments that spin–orbit coupling brings. The real moments on neptunium, and their order, may be quite different, and in many such metals they vanish.", "r²SCAN+rVV10 can give a metal moments that are too large, or that the real one lacks, and can choose the wrong order."], "caution": "Some of these results are doubtful; see the notes after them.", "values": {"sites": {"Cs1": {"Vzz_1e21_V_per_m2": -13.0, "asymmetry": 0.02, "Vzz_axis": "at 43° to its shortest bond (to Se)", "isotope": "133Cs", "quadrupole_coupling_size_MHz": 1.08, "highest_NQR_line_MHz": 0.231}, "Cs2": {"Vzz_1e21_V_per_m2": -13.0, "asymmetry": 0.01, "Vzz_axis": "at 43° to its shortest bond (to Se)", "isotope": "133Cs", "quadrupole_coupling_size_MHz": 1.08, "highest_NQR_line_MHz": 0.231}, "Th": {"Vzz_1e21_V_per_m2": 7.84, "asymmetry": 0.04, "isotope": "229Th", "quadrupole_coupling_size_MHz": 589, "highest_NQR_line_MHz": 177}, "Np": {"Vzz_1e21_V_per_m2": null}, "Se1": {"Vzz_1e21_V_per_m2": -1.35, "asymmetry": 0.41}, "Se2": {"Vzz_1e21_V_per_m2": -1.38, "asymmetry": 0.33}}}, "structure": {"cell": {"a": 7.464, "b": 12.925, "c": 8.715, "beta": 106.58}, "sites": [["Cs", "2a", 0, 0, 0], ["Cs", "4g", 0, 0.3323, 0], ["Th", "2d", 0, 0.5, 0.5], ["Np", "4h", 0, 0.1665, 0.5], ["Se", "4i", 0.2339, 0, 0.6926], ["Se", "8j", 0.2291, 0.3348, 0.6921]], "relaxed_in": "r²SCAN+rVV10", "starting_structure": "a calculated one from the Alexandria database"}, "ground_state": {"method": "r²SCAN+rVV10", "program": "dft", "energy_above_hull_meV_per_atom": 4, "magnetic_order": "ferromagnetic", "kind_of_order_is_decided_in_this_method": false}, "notes_on_the_results": {"notes": ["In 10²¹ V/m², Vzz comes out as +10.4 (asymmetry 0.01) at Np. That isn't given as a value, since the f shell may be partly filled, and this calculation can't be relied on for which of its orbitals are filled.", "At Th, Se1 and Se2, a coarser mesh of k-points may change the gradient by up to a quarter, or by 0.04 × 10²¹ V/m² where it is small.", "The remaining notes are on the crystal's structure and ground state.", "The magnetic order is undecided, since the lowest states are too close to rank with confidence.", "The ground state's Fermi level lies about 0.6 eV above a gap of about 0.7 eV, with 1 electron between them for every 12 atoms. DFT can miss strong correlation in the 5f bands of neptunium, so the real states at the Fermi level may be quite different."]}, "run_times": {"this_property": ["r²SCAN+rVV10 single point with electric field gradients, 2 runs (12 atoms, spin-polarised): 2.1 min (245 k-points) and 3.3 min (504 k-points) on 16 vCPUs (Intel Xeon)."]}}